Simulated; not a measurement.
{"formula": "BaNiO2", "space_group": "Cmcm", "property": "point defect", "of": {"defect": "La on Ba's site"}, "method": {"name": "DD-RSH-CAM supercell at one k-point, with the atoms held where r²SCAN left them after a search in PBEsol, and corrected for its size", "program": "VASP 6.6.1, with our DFT code for the band gap and the permittivities, and pydefect 0.10.1 for the correction", "known_error": "Seventeen donors' levels were 0.19 eV from measured ones on average, but the six deeper than 0.1 eV were 0.4 off and the worst 1.7."}, "notes": ["Charges from +1 to −1 were calculated, in a supercell of 48 atoms whose images lie 9.5 Å apart. There, at one mean-value k-point, away from Γ, VASP relaxed eight defect structures with PBEsol, and then, with r²SCAN, the best at each charge that the defect held. A relaxation stops, often at its first step in the second functional, once it is predicted to gain under 4 meV more in the first or 8 meV in the second, and that gain is counted. One that runs out of steps may have up to 50 meV left. The size correction (after Kumagai and Oba) uses a static permittivity of 11 to 74 by axis.", "Only the nearest neighbours are listed, so longer bonds may be left out. The host's Ni may turn high-spin beside a defect, which wasn't sought, so lower states may have been missed."], "caution": "Some of these results are doubtful; see the notes after them.", "values": {"host_band_gap_eV": 4.56, "stable_charges": [1, 0], "transition_levels": [{"charges": "+1/0", "above_valence_band_eV": 1.76, "below_conduction_band_eV": 2.8}]}, "structure": {"cell": {"a": 5.707, "b": 9.254, "c": 4.75}, "sites": [["Ba", "4c", 0, 0.3449, 0.25], ["Ni", "4a", 0, 0, 0], ["O", "8g", 0.2192, 0.0795, 0.25]], "relaxed_in": "r²SCAN", "starting_structure": "a calculated one from the Materials Project"}, "ground_state": {"method": "r²SCAN", "program": "our DFT code", "energy_above_hull_meV_per_atom": 0, "magnetic_order": "none"}, "notes_on_the_results": {"notes": ["VASP then ran DD-RSH-CAM on two of the defect's structures and on the perfect cell, with the atoms held. Those are the states that were stable in r²SCAN or might become so, and the hybrid hasn't tested any other charge. The valence-band top is the perfect cell's highest level, moved by r²SCAN's step from its k-point to the true top, and the gap of 4.6 eV is DD-RSH-CAM's by our DFT code. DD-RSH-CAM's share of exact exchange falls from 100% at short range to 19% at long range, which is the inverse of the crystal's electronic permittivity, and is half way between at 0.4 Å. Where a band edge is made of d levels whose shell isn't full, DD-RSH-CAM's gap can be far too wide: by 1 to 3 eV in the monoxides from MnO to NiO (Liu et al., 2020, J. Phys.: Condens. Matter 32, 015502). In our tests it is 0.7 eV too wide in TiO₂, whose shell is empty, and in LiCoO₂, whose cobalt has no moment, it is 6.5 eV where HSE06 gives 4.2.", "As the Fermi level rises through the gap, the defect's charge goes from +1 to 0. (+1/0) lies 1.76 eV above the valence-band top and 2.80 eV below the conduction-band bottom. No negative state was found to be stable in the gap.", "Counting from the valence-band top, the study from r²SCAN's energies, in HSE06's gap of 2.7 eV, has (+1/0) not settled.", "At a charge of +1, it has 6 O at 2.50 to 2.58 Å, where Ba had 8 O at 2.70 to 2.95 Å (of which 2 O are now 3.27 Å away), and lies 0.4 Å off the site. At a charge of 0, with one unpaired electron and 67% of the atoms' spin on one Ni, it has 6 O at 2.42 to 2.62 Å, where Ba had 8 O at 2.70 to 2.95 Å (of which 2 O are now 3.20 to 3.23 Å away), and lies 0.3 Å off the site.", "At a charge of 0, DD-RSH-CAM leaves a force of 0.9 eV/Å, net of any in the perfect cell, on an atom, so that state might gain up to some tenths of an eV by relaxing.", "Where La has a partly filled d or f shell, its levels are less sure, since its structures and spins are r²SCAN's, and a hybrid too can misplace such a shell. Not every starting structure settled in the search for a distortion that traps an electron at a charge of +1, so a lower state at a charge of 0 may have been missed. At a charge of −1 the extra electrons spread widely from each of the search's usual starting structures that settled in PBEsol, whose conduction band lies too low. So four distorted starting structures were relaxed again at a k-point where that band lies 0.15 eV higher. None gave a settled structure with those electrons localised in the gap. A DX centre isn't ruled out.", "The remaining notes are on the crystal's structure and ground state.", "At its size, the gap in r²SCAN is typically 20 to 40% too narrow, by our tests, and can be under half the real one."]}, "run_times": {"this_property": ["Our DFT code, r²SCAN DFPT permittivity and Born charges with their ground state (8 atoms, 216 k-points, further k-points of its own for the field's response): 30 s on 16 vCPUs (AMD EPYC).", "Our DFT code, RPA@r²SCAN dielectric matrix at one q-point with its ground state (8 atoms, 6 k-points, 1,126 empty bands, 150 eV screening cutoff): 16 s on 16 vCPUs (AMD EPYC).", "Our DFT code, DD-RSH-CAM single point (8 atoms, 126 k-points): 59 s on 16 vCPUs (AMD EPYC).", "Our DFT code, DD-RSH-CAM's screened stand-in single point with band energies, 2 runs (8 atoms, 126 k-points): 59 s (bands at 1 k-point) and 85 s (bands at 5 k-points) on 16 vCPUs (AMD EPYC).", "Our DFT code, r²SCAN single point (8 atoms, 72 k-points): 6 s on 4 vCPUs (AMD EPYC).", "Our DFT code, HSE06 single point with band energies (8 atoms, 126 k-points, bands at 5 k-points): 72 s on 16 vCPUs (AMD EPYC).", "Our DFT code, r²SCAN single point with band energies (8 atoms, 180 k-points, bands at 4 k-points): 7 s on 4 vCPUs (AMD EPYC).", "Our DFT code, r²SCAN DFPT Γ-point phonons, permittivity and Born charges with their ground state (8 atoms, 216 k-points, further k-points of its own for the field's response): 41 s on 16 vCPUs (AMD EPYC).", "Our DFT code, r²SCAN DFPT Γ-point phonons with their ground state (8 atoms, 756 k-points): 35 s on 16 vCPUs (AMD EPYC).", "pydefect, finite-size charge corrections, 15 runs: 2 to 4 s each on 4 vCPUs, summing to 36 s.", "Its runs, timed or not, include those on the perfect crystal, and the semilocal search for the defect's structures."]}}